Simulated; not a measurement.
{"formula": "C12H24INaO6", "space_group": "R-3", "property": "surface energy and band edges", "of": {"face": "(1 1 -2 0)", "terminations": ["H (out of HO), with H (out of 3 H) at 0.56 Å, HC at 1.00 Å and O at 1.47 Å beneath it as cut", "H, with 2 H (out of 3 H) at 0.76 Å, C at 0.88 Å, HO at 1.01 Å, O (out of HO) at 1.28 Å and C at 1.62 Å beneath it as cut"]}, "method": {"name": "r²SCAN+rVV10 on a slab, with HSE06 for the band edges that are marked so", "program": "dft", "known_error": "We haven't tested such a face's values against measurement."}, "notes": ["The cut isn't flat, but goes round some atoms.", "The cut breaks 2.7 Na–O (2.32 Å) bonds per nm², besides 2.7 H–I (3.33 Å) contacts, for the two new faces together.", "The slab's two sides differ, so its energy and stress are their means, and any pair of numbers is in the order of the terminations.", "The slab is bare and stoichiometric. A learned potential (PET-OMat) chose its cut and starting positions, from which r²SCAN+rVV10 relaxed it, with its middle held. A reconstruction may have been missed.", "The remaining notes are on the crystal's structure and ground state.", "The gap in r²SCAN+rVV10 is typically 20 to 30% too narrow, by our tests.", "With spin–orbit coupling a gap in r²SCAN+rVV10 is usually too narrow, so it needn't be nearer the real one than the gap without."], "caution": "The crystal's structure or ground state is in some doubt; see the notes after the results.", "structure": {"cell": {"a": 10.627, "c": 12.274}, "sites": [["Na", "3a", 0, 0, 0], ["H", "18f", -0.0008, 0.4863, 0.305], ["H", "18f", 0.0159, 0.8857, 0.2509], ["H", "18f", 0.0315, 0.7316, 0.2143], ["H", "18f", 0.0216, 0.7528, 0.7202], ["C", "18f", 0.0149, 0.5262, 0.3885], ["C", "18f", 0.0411, 0.2225, 0.7852], ["O", "18f", 0.0769, 0.2079, 0.8951], ["I", "3b", 0, 0, 0.5]], "relaxed_in": "r²SCAN+rVV10", "starting_structure": "a measured one from the Crystallography Open Database", "slab": {"atoms": 132, "thickness_A": 15.9, "surface_cell": {"a": 7.37, "b": 10.23, "gamma": 93.2}}}, "values": {"mean_surface_energy_J_per_m2": 0.21, "ionisation_energy_eV": null, "electron_affinity_eV": null, "mean_tensile_surface_stress_averaged_over_directions_N_per_m": 0.1, "outer_atoms_move_out_from_slab_middle_A": [{"H": 0.13}, {"H": 0.04}]}, "ground_state": {"method": "r²SCAN+rVV10", "program": "dft", "energy_above_hull_meV_per_atom": 199, "magnetic_order": "none"}, "notes_on_the_results": {"notes": ["Once relaxed, the slab seems to have an electric field inside, which tilts its levels from one face to the other. So its levels are unreliable, and aren't given as values.", "The values leave out spin–orbit coupling, which takes the crystal's gap from 4.87 to 4.64 eV, and can move both band edges.", "Another cut of this face gives 0.22 J/m².", "The remaining notes are on the crystal's structure and ground state.", "Its volume ends 5% smaller than in the measured structure from which it began."]}, "run_times": {"this_property": ["The learned potential PET-OMat, first guess at the structure, which DFT may not use (44 atoms): 11 s on 4 vCPUs (AMD EPYC).", "The learned potential PET-OMat, screening and relaxations of candidate slabs, 7 runs: from 9 s (at most 128 atoms) to 18 min (at most 200 atoms, 10 faces) on 16 vCPUs, summing to 54 min.", "r²SCAN+rVV10 single point, 20 runs: from 7 s (44 atoms, 30 k-points) to 17 min (220 atoms, 36 k-points, cell with vacuum) on 16 vCPUs, summing to 41 min.", "r²SCAN+rVV10 single point (44 atoms, 24 k-points): 23 s on 4 vCPUs (Intel Xeon).", "r²SCAN+rVV10 relaxation in a fixed cell, 6 runs (6 k-points, cell with vacuum): from 54 s (88 atoms, 7 steps) to 4.7 min (176 atoms, 15 steps) on 16 vCPUs (Intel Xeon), summing to 15 min.", "r²SCAN+rVV10 single point with band energies, 4 runs: from 8 s (44 atoms, 3×3×3 k-mesh, bands at 1 k-point) to 3.0 min (176 atoms, 6 k-points, bands at 17 k-points, cell with vacuum) on 16 vCPUs (Intel Xeon), summing to 5.8 min.", "HSE06 single point with band energies (44 atoms, 3×3×3 k-mesh, bands at 2 k-points): 34 s on 16 vCPUs (AMD EPYC).", "HSE06 single point, 3 runs (4 k-points, cell with vacuum): from 41 s (88 atoms) to 2.5 min (132 atoms) on 16 vCPUs, summing to 4.8 min.", "Together these used 32 vCPU-hours.", "These runs were for 5 cuts of its faces together."]}}